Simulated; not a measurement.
{"formula": "Sr2Hf7O16", "space_group": "R-3", "property": "electric field gradients and quadrupole couplings", "method": {"name": "r²SCAN", "program": "dft", "known_error": "In our tests on 74 crystals, 83 quadrupole couplings of various elements lay typically 10% from the measured ones, and within 25% four times in five, though small ones can be far off."}, "notes": ["The gradients are for atoms at rest. Vzz is the tensor's principal value of largest size. A coupling is the size of eQVzz/h, for the isotope's tabulated quadrupole moment Q (Stone, IAEA, INDC(NDS)-0833, 2021). A site's number counts its element's sites in the structure's order.", "Spin–orbit coupling is left out, which can move the gradients at and beside Hf. In our tests it moved some heavy elements' by next to nothing, and Bi's in Bi₂Se₃ by over half.", "The remaining notes are on the crystal's structure and ground state.", "The gap in r²SCAN is typically 20 to 30% too narrow, by our tests."], "structure": {"cell": {"a": 6.376, "c": 26.664}, "sites": [["Sr", "6c", 0, 0, 0.3337], ["Hf", "3a", 0, 0, 0], ["Hf", "18f", 0.0022, 0.3703, 0.8848], ["O", "6c", 0, 0, 0.2362], ["O", "6c", 0, 0, 0.4296], ["O", "18f", 0.0053, 0.2785, 0.9574], ["O", "18f", 0.0129, 0.2864, 0.1367]], "relaxed_in": "r²SCAN", "starting_structure": "a calculated one from the Materials Project"}, "values": {"sites": {"Sr": {"Vzz_1e21_V_per_m2": -3.41, "asymmetry": 0.0, "isotope": "87Sr", "quadrupole_coupling_size_MHz": 25.2, "highest_NQR_line_MHz": 4.2}, "Hf1": {"Vzz_1e21_V_per_m2": 11.9, "asymmetry": 0.0, "isotope": "177Hf", "quadrupole_coupling_size_MHz": 972, "highest_NQR_line_MHz": 208}, "Hf2": {"Vzz_1e21_V_per_m2": 26.2, "asymmetry": 0.48, "isotope": "177Hf", "quadrupole_coupling_size_MHz": 2138, "highest_NQR_line_MHz": 447}, "O1": {"Vzz_1e21_V_per_m2": 0.183, "asymmetry": 0.0, "Vzz_axis": "along c", "isotope": "17O", "quadrupole_coupling_size_MHz": 0.113, "highest_NQR_line_MHz": 0.034}, "O2": {"Vzz_1e21_V_per_m2": 0.61, "asymmetry": 0.0, "Vzz_axis": "along c", "isotope": "17O", "quadrupole_coupling_size_MHz": 0.375, "highest_NQR_line_MHz": 0.113}, "O3": {"Vzz_1e21_V_per_m2": -1.61, "asymmetry": 0.66, "Vzz_axis": "at 85° to its shortest bond (to Hf)", "isotope": "17O", "quadrupole_coupling_size_MHz": 0.995, "highest_NQR_line_MHz": 0.279}, "O4": {"Vzz_1e21_V_per_m2": -2.16, "asymmetry": 0.65, "Vzz_axis": "at 42° to its shortest bond (to Hf)", "isotope": "17O", "quadrupole_coupling_size_MHz": 1.34, "highest_NQR_line_MHz": 0.375}}}, "ground_state": {"method": "r²SCAN", "program": "dft", "energy_above_hull_meV_per_atom": 4, "magnetic_order": "none"}, "notes_on_the_results": {"notes": ["By Löwdin's projections, O2's p orbital along the axis of Vzz holds 1.67 electrons, and the two across it 1.66 each on average; O3's p orbital along the axis of Vzz holds 1.70 electrons, and the two across it 1.65 each on average; O4's p orbital along the axis of Vzz holds 1.69 electrons, and the two across it 1.67 each on average. These counts move charge from anions to cations, so they compare only between sites with like neighbours, and to about 0.03 electron. In our tests an imbalance of under 0.2 electron followed the gradient poorly."]}, "run_times": {"this_property": ["r²SCAN single point with electric field gradients (25 atoms, 196 k-points): 10 s on 16 vCPUs (AMD EPYC).", "r²SCAN single point (25 atoms, 196 k-points): 19 s on 16 vCPUs (AMD EPYC).", "Together these used 7.7 vCPU-minutes."]}}